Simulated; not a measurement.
{"formula": "Zr5Al2C3", "space_group": "R-3m", "property": "relaxed structure and formation energy", "method": {"name": "r²SCAN", "program": "dft", "known_error": "On alloys and other crystals with few anions or none in our tests, it missed measured formation enthalpies by 0.05 eV per atom and volumes by 1.5% on average. Its competing phases and elements may have used any of our builds. Put on one zero, their energies agreed within 0.13 meV per atom in nine of ten, but about one magnetic run in fifty ended in another state."}, "notes": ["A learned potential took the relaxation's first steps, and DFT finished it. No distortion of lower symmetry was looked for, except any that an order of spins or orbitals brings, so the crystal may be unstable against one.", "The hull is built from a list of measured and predicted phases of these elements, in the same method. Most of those were relaxed by a learned potential and then loosely by DFT, which in a few left the potential's cell as it was.", "In our tests the cohesive energies of 22 transition metals missed by 0.4 eV per atom on average, and a compound carries its elements' errors in proportion.", "The states at the Fermi level are averaged over about 0.1 eV.", "A label such as Zr1 counts that element's sites, in the structure's order.", "The formation energy is relative to ω-Zr (lower in r²SCAN than its usual form), fcc Al and graphite.", "Our list of phases has no other structure of this formula, so none was compared."], "structure": {"cell": {"a": 3.329, "c": 51.759}, "sites": [["Zr", "3a", 0, 0, 0], ["Zr", "6c", 0, 0, 0.1911], ["Zr", "6c", 0, 0, 0.2831], ["Al", "6c", 0, 0, 0.0964], ["C", "3b", 0, 0, 0.5], ["C", "6c", 0, 0, 0.3607]], "relaxed_in": "r²SCAN", "before_relaxation": {"source": "a calculated one, made by putting other elements into a structure from the Materials Project or the Crystallography Open Database and relaxing it with the learned potential PET-OMat", "space_group": "R-3m", "cell": {"a": 3.322, "c": 52.034}, "sites": [["Zr", "3a", 0, 0, 0], ["Zr", "6c", 0, 0, 0.191], ["Zr", "6c", 0, 0, 0.2832], ["Al", "6c", 0, 0, 0.0965], ["C", "3b", 0, 0, 0.5], ["C", "6c", 0, 0, 0.3606]]}}, "values": {"formation_energy_eV_per_atom": -0.81, "energy_above_hull_meV_per_atom": 30, "cohesive_energy_eV_per_atom": 6.66, "band_gap_eV": 0.0, "states_at_fermi_level_per_eV_per_atom": 0.26, "unenhanced_sommerfeld_coefficient_mJ_per_K2_per_mol_of_atoms": 0.62, "density_g_per_cm3": 5.48, "volume_Å3_per_atom": 16.56, "magnetic_order": "none", "dimensions_of_bonding": 3, "is_polar": false, "nearest_neighbours_Å": {"Zr–C": 2.26, "Zr–Al": 3.05}, "neighbours": {"Zr1": "6 C at 2.39 Å and 12 Zr (6 at 3.23 and 6 at 3.33 Å) [ZrC₆ octahedron]", "Zr2": "3 C at 2.30 Å, 3 Al at 3.05 Å and 9 Zr (3 at 3.18 and 6 at 3.33 Å)", "Zr3": "3 C at 2.26 Å, 3 Al at 3.07 Å and 9 Zr (3 at 3.23 and 6 at 3.33 Å)", "Al": "6 Zr (3 at 3.05 and 3 at 3.07 Å)", "C1": "6 Zr at 2.30 Å [CZr₆ octahedron]", "C2": "6 Zr (3 at 2.26 and 3 at 2.39 Å) [CZr₆ octahedron, angles 88 to 95°]"}, "shortest_distances_of_other_pairs_Å": {"Al–Al": 3.33}, "lowest_mixture_of_other_formulas": [{"formula": "Zr6C5", "space_group": "C2/m", "share_of_atoms": 0.66, "formation_energy_eV_per_atom": -0.975, "structure_is_from": "Alexandria"}, {"formula": "Zr6Al7", "space_group": "R-3m", "share_of_atoms": 0.208, "formation_energy_eV_per_atom": -0.558, "structure_is_by_analogy": true}, {"formula": "ZrAl2", "space_group": "P6_3/mmc", "share_of_atoms": 0.132, "formation_energy_eV_per_atom": -0.607, "structure_is_from": "the Materials Project"}], "energy_above_that_mixture_meV_per_atom": 30}, "notes_on_the_results": {"notes": ["Through its 6 C, Zr1 shares edges with 12 Zr, and corners with 6 Zr (Zr–C–Zr 175°). Through their 3 C, Zr2 and Zr3 each share edges with 3 Zr, and corners with 9 Zr (Zr–C–Zr 93 to 180°). That count leaves out Al.", "The relaxed crystal is itself among the listed phases, one built by analogy with a form of Ti₅Al₂C₃.", "No lower state came from starting with parallel spins."]}, "run_times": {"relaxation_and_ground_state": ["The learned potential PET-MAD, first guess at the structure, which DFT may not use (10 atoms): 11 s on 4 vCPUs (Intel Xeon).", "r²SCAN single point, 5 runs (10 atoms): from 5 s (256 k-points, light settings) to 12 s (625 k-points) on 4 vCPUs (AMD EPYC), summing to 48 s.", "r²SCAN relaxation (10 atoms, 242 k-points, 4 steps): 6 s on 16 vCPUs (AMD EPYC).", "r²SCAN single point with band energies (10 atoms, 361 k-points, bands at 148 k-points): 8 s on 16 vCPUs (Intel Xeon).", "Together these used 7.7 vCPU-minutes."]}}